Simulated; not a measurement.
{"material": "amorphous SiO₂/largely crystalline HfO₂ with an oxide layer of 75% Sn and 25% Sr", "family": "dipole layers between amorphous silica and largely crystalline hafnia", "design": {"dopant": "Sr", "codopant": "Sn", "share": 75}, "added_cations_1e14_per_cm2": {"Sn": 5.44, "Sr": 1.81}, "method": "Learned potentials made this structure. NEP89 quenched the two films, and PET-MAD relaxed them, and then, with every mass set to 25 u, melted the middle of the stack at 5000 K, held it at 3200 K for 4.5 ps, cooled it to 1400 K in 9 ps and then to 100 K, and relaxed it. r²SCAN at 500 eV (PAW, Γ point, dipole correction) then relaxed it for up to 12 steps, towards 0.12 eV/Å. Atoms tagged 0 stayed where the potentials put them, and those tagged 2 moved as one body. The undoped stacks' and crystalline oxides' values were calculated beforehand in the DFT code, with the same PAW files. A threshold shift is the vacuum step of a blank, which is the same stack with a layer of HfO₂, less this stack's.", "check_against_measurements": "This method missed its check: for six elements, differences between mean shifts were 0.32 V off, where 0.25 was allowed and predicting no change gives 0.44. That supports a large change's direction, and not its size. The other quantities are unchecked. No measured shift was compared for Sn. Measured with Sr alone, in other stacks: the most negative of five caps of unknown dose (Kirsch et al., Applied Physics Letters, 2008), whose shifts were 0.25 to 0.6 V in size (Sivasubramani et al., VLSI Symposium 2007).", "limits": "There is no silicon channel, gate metal or fixed charge, and the layer was put at the interface by hand. The potentials have no explicit long-range electrostatics. PET-MAD's energies favour large dipoles more than r²SCAN's do, so it probably exaggerates differences between layers. The slab's free faces can set its gap. The melt's height is fixed by an assumed volume for each oxide, which the added thickness mostly repeats.", "note": "This is one small glass. Its step scatters from glass to glass by 0.6 to 1.2 V, depending on the layer, so only the mean of many is a prediction. A state's shares are as the DFT code divides it among the atoms, and another division would give other shares.", "zero_of_the_shifts": "The blank only adds HfO₂ to HfO₂, which should shift nothing, yet its vacuum step lies 0.26 ± 0.05 V from that of the stack with no layer, for an unknown cause. So the zero of these shifts is unsure by about that much, and those from the blank were mostly more negative than the measured ones.", "threshold_shift_of_all_cells_V": {"mean": -0.288, "standard_error": 0.073, "cells": 123, "mean_from_the_stack_with_no_layer": -0.022}, "r2SCAN": {"vacuum_step_hafnia_less_silica_eV": -1.013, "slab_gap_eV": 1.82, "highest_filled_state_shares": {"O": 0.95, "Si": 0.0, "Hf": 0.03, "Sn": 0.01, "Sr": 0.0}, "lowest_empty_state_shares": {"O": 0.57, "Si": 0.06, "Hf": 0.01, "Sn": 0.36, "Sr": 0.0}, "threshold_shift_V": 0.006, "largest_force_left_eV_per_angstrom": 3.2, "dopants": {"Sn": {"effective_coordination_number": 4.97, "oxygen_bond_angstrom": 2.038, "share_of_its_oxygens_on_Si": 0.42, "share_of_its_oxygens_on_Hf": 0.58}, "Sr": {"effective_coordination_number": 4.48, "oxygen_bond_angstrom": 2.531, "share_of_its_oxygens_on_Si": 0.25, "share_of_its_oxygens_on_Hf": 0.62}}, "Si_O_Si_bridges": 40, "oxygens_on_one_Si": 16, "O_O_bonds": 0}, "structure_from_the_learned_potentials": {"cell_angstrom": [10.5, 10.5, 29.0], "elements": "O Si O Si O O O O O O Si O Si O O O O Si O Si O O O Si O O Si O O O O Si Si Si O O Si O Si O O O O O O O Si Si Si O Si O Si Si O Si O O O O Si O Si Si O O O O O O Si O O Hf O O Hf Hf Hf Hf O Hf O O Hf O Hf Hf Hf Hf O Hf O O O Hf O O Hf Hf O O O O O O O O O O O Hf Hf O O O O O Hf O Hf Hf O Hf Hf O O O Hf O O O O O O O Hf O O O O O O O O O O Sn Sn Sr O O Sn O O O Sr O O O Sn Sn O O O Sn", "tags": "0111001110100100101001000110011000001110001100011101000001111011111110112112122221121222211112211221122221221212112122212112111222211211111212111111111111111111111111", "positions_angstrom": [[3.092, 1.121, 7.552], [0.444, 9.592, 10.333], [5.595, 5.949, 9.18], [7.157, 8.416, 11.11], [2.183, 6.984, 5.761], [3.866, 6.94, 7.802], [2.05, 2.18, 9.575], [10.174, 8.324, 9.658], [1.696, 10.103, 9.439], [9.058, 6.115, 8.47], [4.158, 6.986, 15.857], [5.565, 9.463, 7.394], [1.804, 0.98, 8.518], [0.292, 5.827, 10.426], [3.583, 2.873, 5.738], [0.832, 9.074, 6.4], [7.64, 1.729, 10.282], [8.568, 6.41, 6.96], [9.922, 0.346, 10.666], [7.041, 9.083, 7.956], [3.903, 4.361, 8.035], [9.895, 4.792, 12.594], [1.005, 6.893, 8.073], [4.42, 4.039, 6.521], [9.868, 6.897, 6.071], [7.56, 6.868, 10.814], [8.927, 1.573, 14.685], [9.535, 0.22, 5.392], [8.294, 2.97, 8.021], [4.841, 10.04, 15.736], [9.34, 0.574, 13.44], [8.001, 0.454, 5.924], [0.483, 0.132, 6.126], [3.167, 1.306, 5.947], [6.786, 10.088, 5.186], [8.024, 4.979, 6.337], [5.061, 3.981, 12.239], [3.59, 2.153, 14.268], [3.458, 0.83, 13.374], [7.524, 7.674, 7.202], [7.779, 2.079, 5.746], [0.487, 0.898, 7.573], [6.979, 9.05, 9.583], [1.482, 3.722, 11.543], [7.997, 10.326, 7.454], [5.934, 3.531, 6.728], [3.774, 6.914, 6.157], [8.278, 3.053, 9.659], [2.523, 2.605, 11.063], [0.486, 9.225, 11.971], [7.532, 3.424, 6.67], [5.596, 5.393, 11.682], [3.947, 5.738, 8.908], [5.308, 9.598, 5.797], [4.627, 8.132, 5.446], [0.841, 7.464, 6.549], [4.285, 0.281, 5.38], [8.289, 9.235, 11.926], [9.65, 6.227, 14.964], [9.229, 0.944, 16.138], [9.591, 10.166, 12.151], [4.343, 5.45, 5.693], [10.367, 6.766, 9.212], [6.572, 5.654, 10.397], [7.379, 4.315, 10.121], [4.662, 4.425, 13.756], [4.007, 3.33, 11.183], [3.1, 5.919, 10.206], [5.862, 8.508, 12.061], [1.712, 0.873, 5.315], [0.041, 4.406, 11.198], [9.767, 3.384, 10.211], [3.586, 2.983, 21.807], [8.881, 6.488, 19.506], [2.62, 10.094, 13.98], [8.786, 8.229, 23.761], [3.291, 6.604, 19.693], [10.083, 2.978, 23.39], [2.172, 8.23, 22.289], [4.835, 2.978, 23.391], [6.306, 9.978, 21.999], [0.394, 0.984, 17.18], [7.31, 1.817, 14.786], [8.835, 6.477, 21.804], [8.682, 9.797, 19.642], [8.786, 1.231, 23.761], [10.083, 6.478, 23.389], [10.084, 9.977, 23.39], [7.42, 1.228, 22.286], [3.057, 3.556, 15.652], [7.495, 8.042, 20.172], [3.733, 2.774, 19.615], [4.677, 1.019, 19.04], [8.835, 9.977, 21.804], [3.537, 8.231, 23.765], [8.151, 6.868, 15.949], [2.207, 8.297, 20.169], [3.536, 4.735, 23.766], [2.17, 4.731, 22.29], [5.987, 4.641, 17.667], [7.055, 5.089, 15.622], [0.727, 4.728, 23.812], [3.536, 1.232, 23.764], [8.786, 4.73, 23.762], [1.058, 6.48, 22.001], [2.91, 3.422, 17.892], [8.836, 2.979, 21.803], [5.98, 8.228, 23.81], [7.618, 3.337, 17.881], [6.308, 2.978, 22.001], [10.034, 8.117, 19.826], [4.834, 9.978, 23.391], [3.461, 10.102, 19.687], [10.079, 4.885, 19.357], [5.979, 1.228, 23.812], [7.379, 8.327, 14.828], [1.057, 2.979, 22.002], [1.058, 9.98, 22.001], [7.421, 4.728, 22.286], [8.007, 1.233, 20.036], [2.17, 1.23, 22.29], [8.725, 3.144, 19.481], [0.021, 2.582, 18.487], [7.42, 8.229, 22.286], [6.137, 7.914, 18.492], [2.503, 4.67, 20.145], [5.414, 3.605, 19.228], [3.586, 9.98, 21.806], [4.834, 6.478, 23.39], [6.306, 6.478, 21.999], [3.586, 6.481, 21.806], [7.743, 4.796, 20.23], [10.352, 10.263, 18.693], [0.728, 8.229, 23.814], [1.754, 6.436, 18.349], [5.204, 3.148, 16.299], [0.787, 8.336, 18.109], [7.414, 6.285, 17.978], [2.119, 1.425, 16.273], [0.728, 1.228, 23.814], [2.828, 7.836, 16.225], [5.979, 4.727, 23.812], [9.588, 7.321, 17.486], [2.368, 1.259, 20.241], [4.668, 8.451, 19.653], [4.964, 6.101, 18.794], [5.504, 7.523, 16.633], [0.16, 4.646, 14.463], [5.648, 9.03, 14.091], [3.01, 6.397, 12.497], [6.224, 2.887, 12.53], [2.703, 1.272, 11.963], [1.185, 4.408, 18.3], [0.737, 9.532, 16.388], [2.11, 4.69, 14.113], [4.038, 5.405, 16.228], [6.412, 1.088, 17.196], [9.716, 2.932, 14.536], [2.53, 9.748, 18.017], [7.33, 9.539, 18.154], [5.852, 1.152, 11.038], [6.292, 3.512, 14.635], [4.996, 0.262, 13.056], [1.06, 4.166, 16.309], [4.46, 7.382, 14.271], [2.771, 9.886, 15.961]]}, "structure_after_r2SCAN": {"cell_angstrom": [10.5, 10.5, 29.0], "elements": "O Si O Si O O O O O O Si O Si O O O O Si O Si O O O Si O O Si O O O O Si Si Si O O Si O Si O O O O O O O Si Si Si O Si O Si Si O Si O O O O Si O Si Si O O O O O O Si O O Hf O O Hf Hf Hf Hf O Hf O O Hf O Hf Hf Hf Hf O Hf O O O Hf O O Hf Hf O O O O O O O O O O O Hf Hf O O O O O Hf O Hf Hf O Hf Hf O O O Hf O O O O O O O Hf O O O O O O O O O O Sn Sn Sr O O Sn O O O Sr O O O Sn Sn O O O Sn", "tags": "0111001110100100101001000110011000001110001100011101000001111011111110112112122221121222211112211221122221221212112122212112111222211211111212111111111111111111111111", "positions_angstrom": [[3.092, 1.121, 7.552], [0.392, 9.584, 10.178], [5.604, 5.958, 9.198], [7.044, 8.442, 11.09], [2.183, 6.984, 5.761], [3.866, 6.94, 7.802], [2.019, 2.24, 9.481], [10.115, 8.309, 9.579], [1.715, 10.086, 9.421], [9.058, 6.115, 8.47], [3.98, 6.591, 15.545], [5.565, 9.463, 7.394], [1.804, 0.98, 8.518], [0.208, 5.836, 10.458], [3.583, 2.873, 5.738], [0.832, 9.074, 6.4], [7.546, 1.672, 10.251], [8.568, 6.41, 6.96], [9.855, 0.34, 10.405], [7.041, 9.083, 7.956], [3.903, 4.361, 8.035], [9.823, 4.472, 12.494], [1.005, 6.893, 8.073], [4.42, 4.039, 6.521], [9.868, 6.897, 6.071], [7.518, 6.905, 10.893], [8.74, 1.46, 14.375], [9.535, 0.22, 5.392], [8.294, 2.97, 8.021], [4.732, 9.799, 15.334], [9.49, 0.834, 13.093], [8.001, 0.454, 5.924], [0.483, 0.132, 6.126], [3.167, 1.306, 5.947], [6.786, 10.088, 5.186], [8.024, 4.979, 6.337], [5.023, 4.002, 12.18], [3.431, 1.853, 14.101], [3.361, 0.667, 13.042], [7.524, 7.674, 7.202], [7.779, 2.079, 5.746], [0.487, 0.898, 7.573], [6.934, 9.025, 9.574], [1.548, 3.803, 11.385], [7.997, 10.326, 7.454], [5.934, 3.531, 6.728], [3.774, 6.914, 6.157], [8.224, 3.066, 9.643], [2.536, 2.603, 10.963], [0.287, 9.234, 11.836], [7.532, 3.424, 6.67], [5.466, 5.463, 11.69], [3.947, 5.738, 8.908], [5.308, 9.598, 5.797], [4.627, 8.132, 5.446], [0.841, 7.464, 6.549], [4.285, 0.281, 5.38], [7.959, 9.672, 11.866], [9.645, 6.007, 14.753], [9.125, 0.808, 15.737], [9.521, 10.275, 11.9], [4.343, 5.45, 5.693], [10.356, 6.748, 9.184], [6.532, 5.664, 10.451], [7.374, 4.322, 10.189], [4.64, 4.052, 13.749], [4.076, 3.159, 11.178], [3.078, 5.884, 10.201], [5.804, 8.453, 12.102], [1.712, 0.873, 5.315], [0.038, 4.323, 11.087], [9.752, 3.297, 10.117], [3.296, 2.56, 21.45], [8.736, 6.103, 19.27], [2.733, 9.756, 13.534], [8.497, 7.806, 23.405], [3.14, 6.208, 19.351], [9.793, 2.555, 23.033], [1.882, 7.808, 21.932], [4.545, 2.556, 23.034], [6.017, 9.556, 21.642], [0.248, 0.629, 16.88], [7.075, 1.302, 13.942], [8.546, 6.054, 21.447], [8.486, 9.41, 19.323], [8.496, 0.808, 23.404], [9.793, 6.055, 23.032], [9.795, 9.554, 23.034], [7.13, 0.805, 21.929], [3.034, 3.345, 15.392], [7.292, 7.665, 19.847], [3.494, 2.324, 19.282], [4.441, 0.55, 18.694], [8.545, 9.554, 21.447], [3.248, 7.808, 23.408], [8.192, 6.605, 15.818], [1.941, 7.885, 19.765], [3.247, 4.312, 23.409], [1.881, 4.308, 21.933], [6.054, 4.24, 17.622], [6.95, 4.994, 15.509], [0.438, 4.306, 23.455], [3.247, 0.809, 23.407], [8.497, 4.307, 23.405], [0.768, 6.057, 21.644], [2.742, 3.017, 17.537], [8.547, 2.556, 21.446], [5.69, 7.805, 23.453], [7.607, 2.884, 17.522], [6.019, 2.555, 21.644], [9.838, 7.766, 19.581], [4.545, 9.555, 23.034], [3.229, 9.649, 19.343], [9.938, 4.476, 19.153], [5.689, 0.805, 23.455], [7.461, 8.114, 14.756], [0.768, 2.556, 21.645], [0.768, 9.558, 21.645], [7.132, 4.305, 21.929], [7.797, 0.829, 19.647], [1.88, 0.807, 21.933], [8.615, 2.71, 19.215], [-0.106, 2.186, 18.229], [7.13, 7.806, 21.93], [5.932, 7.548, 18.242], [2.297, 4.245, 19.772], [5.243, 3.034, 18.912], [3.296, 9.557, 21.449], [4.544, 6.055, 23.033], [6.017, 6.055, 21.642], [3.297, 6.058, 21.449], [7.456, 4.367, 19.769], [10.169, 9.896, 18.366], [0.439, 7.806, 23.457], [1.632, 6.014, 17.967], [5.296, 2.871, 16.068], [0.673, 7.975, 17.936], [7.294, 6.034, 17.735], [2.011, 0.871, 16.049], [0.439, 0.805, 23.457], [2.666, 7.451, 15.484], [5.689, 4.304, 23.455], [9.571, 6.834, 17.327], [2.124, 0.814, 19.841], [4.458, 8.02, 19.435], [4.881, 5.68, 18.584], [5.143, 7.341, 16.397], [0.044, 4.357, 14.339], [5.642, 8.478, 14.172], [2.647, 6.478, 12.467], [6.487, 3.197, 12.387], [2.46, 1.215, 11.779], [1.017, 4.017, 18.016], [0.592, 9.138, 16.147], [2.0, 4.502, 13.989], [3.843, 5.087, 16.071], [6.168, 0.732, 17.043], [8.861, 3.077, 14.45], [2.554, 9.064, 17.612], [7.157, 9.13, 17.807], [6.628, 1.173, 12.035], [6.476, 3.358, 14.538], [4.939, 0.372, 12.47], [0.832, 3.553, 16.014], [4.578, 6.809, 14.023], [2.616, 9.453, 15.586]]}, "run_times": ["melt and quench of 2 cells with the learned potential PET-MAD, 64 runs (166 atoms): 2,169 to 5,450 s each on 4 vCPUs (AMD EPYC, Intel Xeon).", "r²SCAN relaxation, 127 runs (166 atoms): 110 to 1,096 s each on 16 vCPUs (AMD EPYC, Intel Xeon).", "HSE06 single point, 4 runs (166 atoms): 696 to 1,161 s each on 16 vCPUs (Intel Xeon)."]}